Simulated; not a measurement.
{"formula": "C", "space_group": "Fd-3m", "property": "point defect", "of": {"defect": "Y on C's site"}, "method": {"name": "HSE06 supercell at one k-point, with the atoms relaxed from where r²SCAN left them after a search in PBEsol, and corrected for its size", "program": "VASP 6.6.1, with our DFT code for the band gap and the permittivities, and pydefect 0.10.1 for the correction", "known_error": "This sort of defect wasn't checked systematically, but donors' levels deeper than 0.1 eV were 0.3 eV from measured ones on average, and anion vacancies' 0.5 eV; those tests had no relaxation in the hybrid. This method failed a later check on impurities of many sorts, though it would have passed without the cases in Ge. It missed 11 of 52 measured levels, and we allowed at most a fifth. With each missed one put at a band edge, it was off by 17% of the gap on average, and a guess of mid-gap by 24%. That leaves out 54 more, which it hadn't settled or hadn't been run for. Of the 33 in hosts other than Ge it missed 2, and was off by 9%, against that guess's 24%."}, "notes": ["Only the nearest neighbours are listed, so longer bonds may be left out.", "The remaining notes are on the crystal's structure and ground state.", "A real form can lie above another if it is made at high pressure or temperature. DFT can also misrank two forms, as r²SCAN puts rutile above anatase, and hcp Co above bcc.", "The gap in r²SCAN is typically 20 to 30% too narrow, by our tests."], "caution": "Some of these results are doubtful; see the notes after them.", "structure": {"origin_choice": 2, "cell": {"a": 3.56}, "sites": [["C", "8a", 0.125, 0.125, 0.125]], "relaxed_in": "r²SCAN", "starting_structure": "a measured one from the Crystallography Open Database"}, "values": {"stable_charges": null, "transition_levels": null}, "ground_state": {"method": "r²SCAN", "program": "our DFT code", "energy_above_hull_meV_per_atom": 113, "magnetic_order": "none"}, "notes_on_the_results": {"notes": ["Charges from +3 to −1 were calculated, in a supercell of 128 atoms whose images lie 10.1 Å apart. There, at one mean-value k-point, away from Γ, VASP relaxed 17 defect structures with PBEsol, and then, with r²SCAN, the best at each charge that the defect held. A relaxation stops, often at its first step in the second functional, once it is predicted to gain under 4 meV more in the first or 8 meV in the second, and that gain is counted. One that runs out of steps may have up to 50 meV left. The size correction (after Kumagai and Oba) uses a static permittivity of 5.8.", "The defect's levels aren't settled, since at a charge of +1 a run didn't finish or didn't settle. The study goes on without counting those runs of the defect, so none of the numbers below is settled.", "VASP then relaxed the perfect cell and five of the defect's structures in HSE06, on the same lattice. The perfect cell's atoms hardly moved. The valence-band top is the perfect cell's highest level, moved by r²SCAN's step from its k-point to the true top, and the gap of 5.3 eV is HSE06's by our DFT code.", "As the Fermi level rises through the gap, the defect's charge goes from +2 to +1, then 0, then −1. (+2/+1) lies 0.12 eV above the valence-band top and 5.18 eV below the conduction-band bottom. (+1/0) lies 1.43 eV above the valence-band top and 3.87 eV below the conduction-band bottom. (0/−1) lies 2.85 eV above the valence-band top and 2.45 eV below the conduction-band bottom.", "Counting from the valence-band top, the study from r²SCAN's energies, in the same gap, has (+2/+1) at 0.32 eV; (+1/0) at 1.54 eV; (0/−1) at 2.93 eV.", "At a charge of −1, it has 4 C at 1.94 to 2.00 Å, where C had 4 C at 1.54 Å. At a charge of 0, with one unpaired electron and 77% of the atoms' spin on one Y and two C, it has 4 C at 1.93 to 2.03 Å, where C had 4 C at 1.54 Å, and lies 0.3 Å off the site. At a charge of +1, it has 5 C at 1.89 to 2.30 Å, where C had 4 C at 1.54 Å, and lies 0.5 Å off the site. At a charge of +2, with one unpaired electron and 67% of the atoms' spin on one C and one Y, it has 6 C at 1.91 to 2.33 Å, where C had 6 C at 1.54 to 2.52 Å, and lies 0.4 Å off the site.", "The defect's own relaxation in HSE06 gained 0.02 eV at +3, 0.05 eV at +2, 0.02 eV at +1, 0.01 eV at 0 and 0.01 eV at −1.", "At a charge of −1 the defect can capture a hole from the valence-band top, which frees 2.85 eV. Its luminescence isn't settled, since its levels aren't, so these numbers are only for information. The atoms then move, by 2.1 amu^½ Å in mass-weighted distance, and give 0.40 eV to phonons, so the emission peaks at 2.46 eV. By the forces that set off that motion, the phonons' mean energy is 65 meV, and so the Huang–Rhys factor is 6.0. That makes the band 0.38 eV wide at half its height in the cold, and 0.41 eV at 300 K. The two states' parabolas cross 3.8 eV up, which is the classical barrier to capture without light. Any error in HSE06's gap passes into these energies.", "At a charge of +1 at least one starting structure didn't settle, or rearranged the whole cell, and is left out. That near the valence-band top, and at so high a charge, (+2/+1) may not lie in the gap at all, given the error of the correction for the cell's size.", "No functional gave this defect settled charges or levels, so there are none to compare.", "Across a series of dopants on C's site in this crystal, r²SCAN, HSE06 and DD-RSH-CAM agree on the trend of the levels that all three give as values. Among 16 dopants, 226 pairs of those levels have the same charges and lie at least 5% of the gap apart in some functional, and all three put 226 of these pairs in the same order. That leaves out any level that one of them doesn't settle, on which they may agree less. On whether a dopant can turn positive, negative, both or neither anywhere in the gap, they agree for 14 of the 15 whose stable charges all three give.", "The remaining notes are on the crystal's structure and ground state.", "Another structure of this formula, a measured one (COD 1200018) in space group R-3m, whose strongest bonds, judged by their lengths, form layers, lies 113 meV per atom below the crystal."]}, "run_times": {"this_property": ["Our DFT code, r²SCAN single point (2 atoms, 9×9×9 k-mesh): 3 s on 4 vCPUs (AMD EPYC).", "Our DFT code, HSE06 single point with band energies (2 atoms, 432 k-points, bands at 2 k-points): 3 s on 16 vCPUs (Intel Xeon).", "Our DFT code, r²SCAN single point with band energies (2 atoms, 12×12×12 k-mesh, bands at 4 k-points): 2 s on 4 vCPUs (AMD EPYC).", "Our DFT code, r²SCAN DFPT Γ-point phonons, permittivity and Born charges with their ground state (2 atoms, 9×9×9 k-mesh, further k-points of its own for the field's response): 4 s on 4 vCPUs (AMD EPYC).", "pydefect, finite-size charge corrections, 23 runs: 1 to 3 s each on 4 vCPUs (AMD EPYC), summing to 52 s.", "Its runs, timed or not, include those on the perfect crystal, and the semilocal search for the defect's structures."]}}